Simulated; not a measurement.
{"formula": "LaRhAl4", "space_group": "Pmma", "property": "optical response and colour of a metal", "method": {"name": "r²SCAN", "program": "dft", "known_error": "In our tests on 21 metals, its reflectance near 633 nm missed the measured one by 4 percentage points in the median, but by 19 to 28 in copper, TiN and AuAl₂, and in an earlier test by 38 in VN."}, "notes": ["The spectrum is that of independent particles, without local fields or spin–orbit coupling. The free electrons' damping isn't calculated, but taken as 0.1 eV. The transitions between bands are smeared by 0.1 eV, and their lifetimes, which would smooth peaks and dips, are left out.", "A reflectance is a flat surface's at normal incidence, and the colour is that of its mirror reflection in daylight. They and ε are means over polarisations. The film is free-standing and has that mean ε, and the sunlight is AM1.5G. The sphere is far smaller than the wavelength, and a value for a range is a mean over photon energy.", "r²SCAN misplaces the f levels of La, so the transitions from or to them are unreliable.", "The lowest plasmon is taken as the first energy at which ε₁ rises through zero with an ε₂ under 2, or under 5 if that zero is sharp. The strongest peak of energy loss can lie far higher. Over 8 eV ε₁ often grazes zero, so the plasmon can be many eV wide, and another zero could have counted. Its energy hasn't been tested against measurement."], "values": {"unscreened_plasma_energy_of_free_electrons_eV": 2.2, "least_unscreened_plasma_energy_over_polarisations_eV": 2.11, "polarisation_of_plasmon_and_onset": "none, as they are those of the mean ε", "lowest_plasmon_eV": 14.44, "interband_onset_eV": null, "reflectance_percent": {"450 nm": 57, "550 nm": 58, "633 nm": 58, "650 nm": 58}, "permittivity_at_633_nm": {"ε1": 3.7, "ε2": 30}, "interband_ε2": {"0.5 eV": 20, "0.75 eV": 22, "1 eV": 26, "1.25 eV": 34, "1.5 eV": 37, "2 eV": 29, "3 eV": 16, "5 eV": 9.6}, "colour_CIELAB": {"L*": 81, "a*": 0, "b*": 1, "C*": 1}, "sunlight_absorbed_by_an_opaque_piece_percent": 43, "daylight_through_a_10_nm_film_percent": 16, "width_of_hyperbolic_range_eV": 0.0, "absorption_of_a_small_sphere_in_water_um2_per_um3": {"400 to 700 nm": 12, "700 to 1350 nm": 2.9}, "mean_interband_ε2_from_800_to_2500_nm": 28}, "structure": {"cell": {"a": 7.777, "b": 4.168, "c": 7.077}, "sites": [["La", "2e", 0.25, 0, 0.3804], ["Rh", "2e", 0.25, 0, 0.8117], ["Al", "2a", 0, 0, 0], ["Al", "2f", 0.25, 0.5, 0.0444], ["Al", "4j", 0.0663, 0.5, 0.7058]], "relaxed_in": "r²SCAN", "starting_structure": "a calculated one from the Open Quantum Materials Database"}, "ground_state": {"method": "r²SCAN", "program": "dft", "energy_above_hull_meV_per_atom": 22, "magnetic_order": "none"}, "notes_on_the_results": {"notes": ["The free electrons' plasma energy is 2.20 eV (2.1 along a, 2.2 along b and 2.3 along c). The mean ε₁ first rises through zero at 0.32 eV, but with an ε₂ of 31 that is too damped to count as a plasmon. The lowest zero that is sharp, or has little loss, is the plasmon at 14.44 eV.", "Up to 8 eV, the mean ε₂ of the transitions between bands has a local peak of 38 at 1.6 eV. It is already over 1 at 0.3 eV, the lowest energy that is looked at, so no onset is given. A clear window, in which it stays under 1 just above the plasmon, is looked for only where the plasmon lies under 5 eV.", "At 633 nm, depending on the polarisation, it reflects 58% along a, 55% along b and 62% along c, a contrast of 7 points.", "The absorption of a small sphere of it in water has no strong, clear peak between 0.5 and 5 eV, but rises to 56 μm² per μm³ by 5 eV. The sphere's plasmon needs ε₁ near −3.5 and a small ε₂.", "From 1.99 eV to 2.89 eV, ε₁ is negative for one polarisation and positive for another, and that is the widest of several such stretches. But to count as hyperbolic it has to be larger in size than ε₂ in both, and no such range is 0.05 eV wide. Within that stretch it comes nearest at 2.25 eV, where ε is 0.21 + 25i along a, 3.3 + 26i along b and −3.5 + 28i along c."]}, "run_times": {"this_property": ["r²SCAN single point with independent-particle optics (12 atoms, 270 k-points, 135-point k-mesh for the optics, 143 bands, k·p interpolation between the k-points): 1.9 min on 4 vCPUs (AMD EPYC)."]}}